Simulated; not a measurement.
{"formula": "U2SnN2", "space_group": "I4/mmm", "property": "magnetic ground state among collinear orders", "method": {"name": "r²SCAN", "program": "dft", "known_error": "On compounds of Ce, Yb and the actinides in our tests, it told rightly whether a magnet has a net moment or is an antiferromagnet in 29 of 41, and gave moments to 30 of 43 that have no magnetic order. Its competing phases and elements may have used any of our builds. Put on one zero, their energies agreed within 0.13 meV per atom in nine of ten, but about one magnetic run in fifty ended in another state."}, "notes": ["The moments are spins alone, and a site's is that within a sphere whose radius is about 0.4 of its atom's shortest bond.", "The values with spin–orbit coupling rest on a further run, with no atom moved and the spins started along c. All the others leave it out. A small change in an actinide's spin doesn't show that the coupling matters little.", "The polarisation is averaged over about 0.1 eV.", "A partly filled 5f shell has several states in r²SCAN, and a calculation can end in one that is up to 0.1 eV per atom above the lowest, with another gap and another ranking of the magnetic orders. In our tests, r²SCAN's volumes for metals with moments on uranium ran from 4% too small to 7% too large. In our tests against measurement, r²SCAN bound U₂N₃ too strongly, by 0.12 to 0.15 eV per atom, though it had UN's formation energy right.", "The moments on uranium are the spins alone, without the orbital moment, which opposes the spin and is usually as large or larger. The real moments on uranium, and their order, may be quite different, and in many such metals they vanish.", "DFT can miss strong correlation in the 5f bands of uranium, so the real states at the Fermi level may be quite different.", "r²SCAN can give a metal moments that are too large, or that the real one lacks, and can choose the wrong order."], "caution": "Some of these results are doubtful; see the notes after them.", "values": {"magnetic_order": "ferromagnetic", "kind_of_order_is_decided_in_this_method": false, "net_moment_μB_per_formula_unit": 2.99, "magnetisation_T": 0.36, "site_moments_μB": {"U": 1.36, "Sn": -0.19, "N": -0.12}, "spin_polarisation_at_fermi_level_percent": 78, "with_spin_orbit": {"sizes_of_spin_moments_μB": {"U": 1.22, "Sn": 0.13}, "net_spin_moment_μB_per_formula_unit": 2.82}, "without_it_on_the_same_k_points": {"sizes_of_spin_moments_μB": {"U": 1.37, "Sn": 0.17}, "net_spin_moment_μB_per_formula_unit": 3.05}, "list_of_orders": [{"order": "parallel spins", "energy_meV_per_magnetic_atom": 0}, {"order": "spins opposed in none of the U–U pairs at 3.57 Å and all at 4.12 Å", "energy_meV_per_magnetic_atom": 2.0}, {"order": "spins opposed in all of the U–U pairs at 3.57 Å and all at 4.12 Å", "energy_meV_per_magnetic_atom": 28}, {"order": "spins opposed in all of the U–U pairs at 3.57 Å and none at 4.12 Å", "energy_meV_per_magnetic_atom": 33}]}, "structure": {"cell": {"a": 3.888, "c": 12.788}, "sites": [["U", "4e", 0, 0, 0.3388], ["Sn", "2a", 0, 0, 0], ["N", "4d", 0, 0.5, 0.25]], "relaxed_in": "r²SCAN", "starting_structure": "a calculated one, made by putting other elements into a structure from the Materials Project or the Crystallography Open Database and relaxing it with the learned potential PET-OMat"}, "ground_state": {"method": "r²SCAN", "program": "dft", "energy_above_hull_meV_per_atom": 0}, "notes_on_the_results": {"notes": ["By their coarse meshes of k-points, the list's energies can be several meV off.", "The magnetic order is undecided, since the lowest states are too close to rank with confidence. One of them has opposed spins and no net moment, and the values are for another.", "This is the lowest state found from 14 collinear starts. The list's distances and energies, per U, are from rougher runs with fewer k-points, on the structure relaxed from parallel spins. With the two compared states relaxed and with the full k-points, the best other state lies 0.9 meV per U higher. The list leaves out further states, from +33 up."]}}